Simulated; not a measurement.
{"formula": "Ca2Te2O7", "space_group": "Cm", "property": "dielectric response", "method": {"name": "r²SCAN perturbation theory, at 0 K", "program": "dft", "known_error": "In our tests against measurements, in r²SCAN, electronic permittivities of main-group and closed-shell compounds were typically 4% too high (65 crystals), and static ones under 20 were 4% off (85, mostly measured at room temperature)."}, "notes": ["The indices and the reflectance, at normal incidence, hold well below the gap and above the vibrations, and the polarisability is by Clausius and Mossotti's relation. A single permittivity is a mean over directions, and the single index and the reflectance follow from the mean electronic permittivity. The principal indices are listed lowest first, and the birefringence is their spread.", "Tensors have x along a and y in the plane of a and b, and a Born tensor is that of the atom at its site's listed position, with a row for each direction of the field. An element's sites are numbered in the structure's order.", "The listed frequencies are harmonic, at Γ and transverse, with each degenerate set given once. Stability away from Γ wasn't calculated.", "The values leave out spin–orbit coupling.", "The remaining notes are on the crystal's structure and ground state.", "The gap in r²SCAN is typically 20 to 30% too narrow, by our tests."], "caution": "Some of these results are doubtful; see the notes after them.", "structure": {"cell": {"a": 7.392, "b": 8.437, "c": 5.11, "beta": 90.26}, "sites": [["Ca", "4b", 0, 0.2255, 0], ["Te", "2a", 0.2151, 0, 0.5255], ["Te", "2a", 0.7038, 0, 0.4677], ["O", "2a", 0.0991, 0, 0.2062], ["O", "2a", 0.4375, 0, 0.3232], ["O", "2a", 0.9701, 0, 0.6762], ["O", "4b", 0.2436, 0.3367, 0.2315], ["O", "4b", 0.2705, 0.1761, 0.7262]], "relaxed_in": "r²SCAN", "starting_structure": "a calculated one from the Alexandria database"}, "values": {"static_permittivity": 19.2, "electronic_permittivity": 3.7, "ionic_permittivity": 15.5, "refractive_index": 1.92, "principal_refractive_indices": [1.838, 1.871, 2.052], "birefringence": 0.214, "reflectance_below_the_gap": 0.1, "electronic_polarisability_Å3_per_formula_unit": 18.0, "static_permittivity_tensor": [[36.6, 0, 4.69], [0, 11.3, 0], [4.69, 0, 9.79]], "electronic_permittivity_tensor": [[4.18, 0, 0.16], [0, 3.5, 0], [0.16, 0, 3.41]], "born_charges_e": [{"site": "Ca", "mean": 2.58, "tensor": [[2.53, -0.09, 0.13], [0.04, 2.41, -0.04], [0.09, -0.09, 2.8]]}, {"site": "Te1", "mean": 4.72, "tensor": [[6.09, 0, -1.47], [0, 4.29, 0], [-0.11, 0, 3.78]]}, {"site": "Te2", "mean": 3.8, "tensor": [[5.55, 0, 1.63], [0, 3.41, 0], [0.7, 0, 2.45]]}, {"site": "O1", "mean": -1.83, "tensor": [[-1.9, 0, -0.31], [0, -1.63, 0], [-0.46, 0, -1.97]]}, {"site": "O2", "mean": -2.12, "tensor": [[-3.9, 0, -0.14], [0, -1.1, 0], [0.13, 0, -1.35]]}, {"site": "O3", "mean": -2.23, "tensor": [[-3.69, 0, -0.19], [0, -1.3, 0], [-0.36, 0, -1.71]]}, {"site": "O4", "mean": -1.81, "tensor": [[-1.66, 0.09, 0.15], [0.13, -2.07, -0.94], [0.12, -0.47, -1.69]]}, {"site": "O5", "mean": -1.94, "tensor": [[-1.94, -0.33, -0.05], [-0.19, -2.18, -0.57], [-0.17, -0.42, -1.7]]}], "infrared_active_frequencies_cm-1": [82, 99, 114, 132, 160, 179, 184, 202, 209, 231, 237, 260, 265, 278, 322, 330, 345, 359, 372, 387, 424, 447, 475, 549, 616, 708, 746, 750, 770, 775], "permittivity_that_each_adds": [7.68, 0.66, 0.01, 0.83, 0.4, 0.21, 0.23, 0.24, 1.14, 0.0, 0.43, 0.01, 0.87, 0.4, 0.05, 0.96, 0.13, 0.12, 0.14, 0.09, 0.14, 0.07, 0.03, 0.19, 0.08, 0.23, 0.02, 0.05, 0.02, 0.07], "other_optical_frequencies_cm-1": [], "highest_polar_longitudinal_frequency_cm-1": 823}, "ground_state": {"method": "r²SCAN", "program": "dft", "energy_above_hull_meV_per_atom": 64, "magnetic_order": "none"}, "notes_on_the_results": {"notes": ["The k-mesh may be coarse for the vibrations. It wasn't refined further, since a small error in their forces would change the static permittivity by under 4%.", "Of the 15.5 that the ions add to the mean permittivity, 7.68 comes from the vibration at 82 cm⁻¹ (kinetic energy 63% Te, 20% O and 17% Ca). The polar vibrations' mean frequency, weighted by what each adds and taken over inverse squares, is 107 cm⁻¹.", "The lowest optical vibration's kinetic energy is 63% Te, 20% O and 17% Ca, and the highest one's 92% O.", "In this method a strain lowers the structure's energy, so it is mechanically unstable, and these values are for it undistorted.", "The remaining notes are on the crystal's structure and ground state.", "The crystal's relaxation moved far from the starting structure."]}, "run_times": {"this_property": ["r²SCAN DFPT Γ-point phonons, permittivity and Born charges with their ground state (11 atoms, 54 k-points, further k-points of its own for the field's response): 29 s on 16 vCPUs (Intel Xeon)."]}}